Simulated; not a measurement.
{"formula": "Ba3Pt4Ga4", "space_group": "Cmcm", "property": "relaxed structure and formation energy", "method": {"name": "r²SCAN", "program": "our DFT code", "known_error": "On alloys and other crystals with few anions or none in our tests, it missed measured formation enthalpies by 0.05 eV per atom and volumes by 1.5% on average. Its competing phases and elements may have used any of our builds. Put on one zero, their energies agreed within 0.13 meV per atom in nine of ten, but about one magnetic run in fifty ended in another state."}, "notes": ["A learned potential took the relaxation's first steps, and DFT finished it. No distortion of lower symmetry was looked for, except any that an order of spins or orbitals brings, so the crystal may be unstable against one.", "The values with spin–orbit coupling rest on a further run, with no atom moved. All the others leave it out. In our tests on six compounds, our DFT code and VASP differed by 0.01 eV per atom on average in the coupling's effect on the formation energy.", "The hull is built from a list of measured and predicted phases of these elements, in the same method. Most of those were relaxed by a learned potential and then loosely by DFT, which in a few left the potential's cell as it was.", "In our tests the cohesive energies of 22 transition metals missed by 0.4 eV per atom on average, and a compound carries its elements' errors in proportion.", "The states at the Fermi level are averaged over about 0.1 eV.", "A label such as Ba1 counts that element's sites, in the structure's order.", "The formation energy is relative to bcc Ba, fcc Pt and α-Ga.", "Our list of phases has no other structure of this formula, so none was compared."], "values": {"formation_energy_eV_per_atom": -0.864, "energy_above_hull_meV_per_atom": 56, "cohesive_energy_eV_per_atom": 4.52, "band_gap_eV": 0.0, "states_at_fermi_level_per_eV_per_atom": 0.41, "unenhanced_sommerfeld_coefficient_mJ_per_K2_per_mol_of_atoms": 0.97, "density_g_per_cm3": 9.29, "volume_Å3_per_atom": 23.91, "magnetic_order": "none", "formation_energy_with_spin_orbit_eV_per_atom": -0.837, "band_gap_with_spin_orbit_eV": 0.0, "states_at_fermi_level_with_spin_orbit_per_eV_per_atom": 0.42, "dimensions_of_bonding": 3, "is_polar": false, "nearest_neighbours_Å": {"Pt–Ga": 2.46, "Ba–Pt": 3.28}, "neighbours": {"Ba1": "6 Pt (2 at 3.28, 2 at 3.32 and 2 at 3.57 Å), 4 Ga (2 at 3.35 and 2 at 3.41 Å) and 4 Ba at 3.88 Å", "Ba2": "8 Pt at 3.37 to 3.97 Å, 6 Ga (2 at 3.47, 2 at 3.52 and 2 at 4.07 Å) and 4 Ba (2 at 3.88 and 2 at 4.10 Å)", "Pt1": "4 Ga (1 at 2.46, 2 at 2.62 and 1 at 2.68 Å), 5 Ba (1 at 3.28, 2 at 3.37 and 2 at 3.66 Å) and 1 Pt at 3.44 Å", "Pt2": "4 Ga (1 at 2.46, 1 at 2.54 and 2 at 2.56 Å) and 6 Ba at 3.32 to 3.97 Å", "Ga1": "4 Pt (1 at 2.46, 2 at 2.56 and 1 at 2.68 Å), 3 Ga (2 at 2.92 and 1 at 3.05 Å) and 5 Ba (1 at 3.41, 2 at 3.47 and 2 at 4.07 Å) [1 more Ga at 3.84 Å]", "Ga2": "4 Pt (1 at 2.46, 1 at 2.54 and 2 at 2.62 Å), 3 Ga (1 at 2.80 and 2 at 2.92 Å) and 3 Ba (1 at 3.35 and 2 at 3.52 Å)"}, "lowest_mixture_of_other_formulas": [{"formula": "BaPtGa", "space_group": "P2_13", "share_of_atoms": 0.545, "formation_energy_eV_per_atom": -0.92, "structure_is_from": "OQMD"}, {"formula": "BaPt2Ga2", "space_group": "P2_1/c", "share_of_atoms": 0.455, "formation_energy_eV_per_atom": -0.92, "structure_is_from": "the Materials Project"}], "energy_above_that_mixture_meV_per_atom": 56}, "structure": {"cell": {"a": 10.563, "b": 8.142, "c": 12.231}, "sites": [["Ba", "4c", 0, -0.0159, 0.25], ["Ba", "8e", 0.226, 0, 0], ["Pt", "8f", 0, 0.3215, 0.5749], ["Pt", "8g", 0.191, 0.3073, 0.25], ["Ga", "8f", 0, 0.358, 0.1251], ["Ga", "8g", 0.1323, 0.61, 0.25]], "relaxed_in": "r²SCAN", "before_relaxation": {"source": "a guess, made by putting other elements into another crystal's structure, and relaxing or resizing it with learned potentials", "space_group": "Cmcm", "cell": {"a": 10.796, "b": 8.122, "c": 11.958}, "sites": [["Ba", "4c", 0, 0.0007, 0.25], ["Ba", "8e", 0.2272, 0, 0], ["Pt", "8f", 0, 0.31, 0.5711], ["Pt", "8g", 0.1913, 0.3245, 0.25], ["Ga", "8f", 0, 0.3765, 0.1295], ["Ga", "8g", 0.1326, 0.6317, 0.25]]}}, "notes_on_the_results": {"notes": ["No lower state came from starting with parallel spins."]}, "run_times": {"relaxation_and_ground_state": ["The learned potential PET-MAD, first guess at the structure, which DFT may not use (22 atoms): 16 s on 4 vCPUs (AMD EPYC).", "Our DFT code, r²SCAN single point, 2 runs (22 atoms): 58 s (18 k-points, spin-polarised) and 67 s (72 k-points, light settings) on 4 vCPUs (Intel Xeon).", "Our DFT code, r²SCAN single point, 3 runs (22 atoms): from 22 s (180 k-points) to 30 s (72 k-points, spin-polarised, light settings) on 16 vCPUs (Intel Xeon), summing to 81 s.", "Our DFT code, r²SCAN relaxation, 2 runs (22 atoms): 18 s (96 k-points, 6 steps) and 37 s (180 k-points, 4 steps) on 16 vCPUs.", "Our DFT code, r²SCAN single point with band energies (22 atoms, 96 k-points, bands at 78 k-points): 17 s on 16 vCPUs (AMD EPYC).", "Our DFT code, r²SCAN single point with density of states (22 atoms, 63 k-points, 504-point k-mesh for the density of states): 36 s on 16 vCPUs (Intel Xeon).", "Our DFT code, r²SCAN+SOC single point with density of states (22 atoms, 63 k-points, 504-point k-mesh for the density of states): 2.7 min on 16 vCPUs (Intel Xeon).", "Together these used 1.7 vCPU-hours."]}}